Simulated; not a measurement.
{"formula": "TiTaO4", "space_group": "I4_1md", "property": "refractive index and optical absorption", "method": {"name": "r²SCAN+U by independent particles, moved to HSE06's gap, without excitons, local fields, phonons or spin–orbit coupling", "program": "dft", "known_error": "We have no test on magnets, and in our tests on 54 other crystals with direct gaps over 1.2 eV, it missed the refractive index measured below the gap by 3% on average."}, "notes": ["In a magnet one shift for all transitions is crude, and those within an ion's own shell, which colour many such crystals, are missing.", "HSE06 can hold up moments and open a false gap in a compound that is really a metal, as many with one d electron or a mixed valence are.", "The onsets share the error of HSE06's gap. In our tests on seven magnetic oxides of Ti or V, HSE06's gap was 0.9 to 2.2 eV wider than the measured one.", "The remaining notes are on the crystal's structure and ground state.", "r²SCAN+U can choose the wrong magnetic order, or give one to a crystal that really has none.", "A U can give moments to a compound with one d electron that really has none, as it does the metal SrVO₃, and VO₂, whose ions really pair."], "caution": "Some of these results are doubtful; see the notes after them.", "values": {"refractive_index_at_long_wavelengths": 2.24, "electronic_permittivity": 5.03, "refractive_index_at_589_nm": 2.37, "refractive_index_at_589_nm_by_polarisation": {"across c": 2.29, "along c": 2.53}, "birefringence_at_long_wavelengths": 0.141, "birefringence_at_589_nm": 0.253, "abbe_number": null, "onset_of_direct_absorption_at_1_per_μm_eV": 2.43, "onset_above_band_gap_eV": 0.35, "onset_of_direct_absorption_at_10_per_μm_eV": 2.99, "direct_absorption_at_589_nm_per_μm": 0.029, "efficiency_of_an_ideal_solar_cell_0.5_μm_thick_by_direct_absorption_percent": 12.6}, "structure": {"cell": {"a": 6.655, "c": 6.192}, "sites": [["Ti", "4a", 0, 0, 0], ["Ta", "4a", 0, 0, 0.4887], ["O", "8b", 0, 0.1981, 0.7373], ["O", "8b", 0, 0.2017, 0.2631]], "relaxed_in": "r²SCAN+U (U = 1.4 eV on Ti)", "starting_structure": "a calculated one from the Materials Project"}, "ground_state": {"method": "r²SCAN+U", "program": "dft", "energy_above_hull_meV_per_atom": 0, "magnetic_order": "antiferromagnetic"}, "notes_on_the_results": {"notes": ["Every transition is moved up by 0.83 eV, which makes the least direct gap 2.09 eV, as in HSE06. That is also its band gap, to within 0.02 eV.", "The transition across r²SCAN+U's least direct gap is forbidden or nearly so: its Kane energy 2|p|²/m is under 0.01 eV. No transition at that point up to 3.0 eV higher has a mean Kane energy of 1 eV.", "Direct absorption that is under 1 per μm, but can still matter in a thick piece, begins at the least direct gap of 2.09 eV.", "Some polarisation reaches 1 per μm at 2.27 eV, and at 2.84 eV all of them do, a spread of 0.58 eV. By axis, it is first reached at 2.82 eV across c and 2.27 eV along c.", "Up to 9 eV, the mean ε₂, smoothed, has peaks of 2.1 at 3.1 eV and 6.8 at 6.1 eV.", "Light of 589 nm lies above the direct gap, so the index there is the real part of a complex one, which we haven't tested and which can change fast with the wavelength. The mean index rises by 0.1136 from 656 to 486 nm, for an Abbe number of 12.1, which doesn't count, since the crystal absorbs at or near those wavelengths.", "Sunlight (AM1.5G) offers 12.8 mA/cm² above the band gap of 2.08 eV, of which a film 500 nm thick on a mirror, with no reflection at its front, absorbs 7.7. With only the radiative loss of a perfect absorber with that gap, a film's efficiency would be 12.6%.", "The order of its spins splits polarisations that the given structure makes alike, so the spread of the onsets is unsure, and the birefringence may owe something to that order."]}, "run_times": {"this_property": ["HSE06 single point with band energies (24 atoms, 30 k-points, bands at 3 k-points, spin-polarised): 13 min on 16 vCPUs (Intel Xeon).", "r²SCAN+U single point with independent-particle optics, 2 runs (24 atoms, 128 k-points, spin-polarised): 1.7 min (1 k-point for the optics, 70 empty bands) and 31 min (104 empty bands) on 16 vCPUs.", "Together these used 12 vCPU-hours."]}}